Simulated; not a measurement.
{"material": "amorphous Zn₆₉W₁₉Ge₁₂ oxide", "nominal_atomic_percent": {"Ge": 4.8, "O": 60.0, "W": 7.6, "Zn": 27.6}, "how_its_cells_were_made": "The learned potential PET-MAD-S 1.6 cooled 6 melts of about 101 atoms (starting temperature 2200 to 4000 K) at 48 to 88 K/ps, with its pressure corrected to DFT's, to 45% of their starting temperature, and then to 300 K in a few ps. VASP, in r²SCAN+rVV10 without spin, then relaxed each glass's atoms and volume at 0 K. Springs kept the hot anions from pairing. So fast a quench leaves more disorder than a real glass has, and the composition may really crystallise or unmix.", "cell": "Number 5 of 6. One cell's values scatter about the glass's.", "atoms_in_the_cell": {"Ge": 5, "O": 58, "W": 7, "Zn": 27}, "structure": {"method": "A learned potential's quench, last relaxed in r²SCAN+rVV10 by our DFT code.", "cubic_cell_side_angstrom": 10.794, "positions_angstrom": {"Ge": [[6.66, 7.93, 8.3], [8.96, 1.29, 10.38], [1.43, 10.38, 2.49], [7.79, 9.95, 4.71], [3.52, 6.67, 1.92]], "O": [[4.32, 5.17, 2.18], [2.63, 2.7, 1.66], [9.8, 6.12, 1.56], [8.22, 10.76, 3.18], [8.47, 8.19, 0.98], [9.7, 5.01, 9.02], [10.06, 5.99, 4.26], [6.88, 5.91, 5.25], [4.28, 10.59, 9.72], [7.49, 3.93, 7.51], [8.91, 2.96, 4.13], [9.68, 9.54, 7.6], [5.38, 6.68, 8.17], [1.01, 4.05, 4.96], [0.23, 0.93, 6.1], [1.76, 10.35, 0.76], [0.19, 7.75, 9.77], [10.71, 2.11, 10.61], [4.65, 0.66, 6.17], [5.19, 2.25, 8.54], [3.1, 2.46, 4.6], [6.12, 9.34, 4.52], [0.31, 3.57, 2.04], [8.39, 1.73, 1.31], [1.22, 10.62, 8.77], [5.88, 10.02, 1.34], [9.32, 1.51, 8.52], [2.59, 2.6, 7.45], [7.02, 5.76, 0.1], [4.03, 7.35, 0.35], [7.92, 0.49, 5.9], [7.84, 4.65, 2.38], [1.77, 6.7, 1.83], [4.18, 4.5, 9.97], [4.15, 7.76, 3.18], [8.02, 7.02, 7.75], [1.67, 6.94, 4.59], [10.07, 3.3, 6.89], [6.57, 9.43, 7.45], [1.26, 4.73, 10.5], [5.27, 0.99, 3.4], [6.38, 8.25, 9.97], [2.58, 2.48, 9.96], [2.85, 10.08, 3.49], [4.42, 4.53, 7.23], [10.28, 6.45, 6.68], [1.47, 9.16, 6.3], [4.22, 7.92, 5.89], [9.56, 10.46, 0.16], [5.91, 3.17, 5.1], [8.23, 3.04, 10.03], [7.4, 0.4, 9.78], [0.6, 1.04, 3.05], [0.21, 9.1, 2.68], [8.88, 8.64, 4.86], [5.74, 2.4, 0.84], [6.92, 7.07, 2.76], [1.99, 5.76, 6.99]], "W": [[3.85, 3.36, 8.51], [4.73, 1.85, 4.86], [7.94, 6.48, 1.47], [8.98, 3.55, 8.37], [0.44, 10.28, 7.19], [1.24, 3.15, 0.45], [0.81, 5.76, 5.63]], "Zn": [[0.36, 9.51, 10.39], [7.95, 0.03, 7.85], [9.3, 9.63, 2.02], [9.78, 4.49, 3.07], [3.73, 6.51, 7.07], [5.6, 1.12, 10.13], [5.08, 9.6, 6.27], [2.77, 8.55, 4.74], [6.25, 5.25, 6.95], [1.1, 2.71, 6.41], [4.29, 3.61, 1.11], [5.7, 7.26, 4.37], [8.6, 6.92, 5.62], [6.67, 0.91, 1.96], [7.29, 4.24, 4.23], [9.53, 1.6, 2.85], [7.43, 9.58, 0.09], [1.63, 2.75, 3.39], [5.21, 6.16, 10.16], [7.35, 3.49, 0.9], [4.66, 9.11, 10.76], [4.81, 9.67, 2.91], [2.61, 0.53, 10.05], [0.24, 7.19, 3.01], [9.19, 1.93, 5.7], [9.81, 7.01, 8.51], [0.62, 6.48, 0.28]]}}, "density": {"method": "The volume that VASP's r²SCAN+rVV10 gave after the learned potential's quench.", "known_error": "It was 4% from the measured density (root mean square) in 45 oxide glasses and dense films.", "g_per_cm3": 5.74}, "thermal_conductivity": {"method": "Calculated by the harmonic theory of Allen and Feldman, in r²SCAN+rVV10 without spin, by our plane-wave PAW DFT code. That relaxed the cell's atoms again at its volume, to 0.003 eV/Å, and found its force constants by perturbation theory, at 500 eV and Γ. They were interpolated to 4×4×4 wavevectors, with the long-ranged forces of the Born charges. A mode's diffusivity sums its couplings to the others by the heat flux, and we gave that sum's delta function a Gaussian's standard deviation of 0.99 meV, which is four spacings of the lower half of the modes. The modes have Bose–Einstein statistics, and the structure is frozen at every temperature. Anharmonicity, the long free paths of sound waves, any electrons' heat and a film's interfaces are left out.", "known_error": "It usually reads low, and it failed its check on films. For about 55 bulk oxide glasses at room temperature, it gave a median 0.8 of the measured value, and 0.65 to 1.1 for eight in ten. About a quarter of those were measured as diffusivities, which we multiplied by our own heat capacities. For 19 oxide and nitride films the median was 0.8 too, but that range was 0.5 to 1.6, and it predicted the changes between one laboratory's films no better than assuming none. In–Zn and In–Ga–Zn oxides read 0.45 to 0.75, and no oxide of Hf or Zr could be checked. Other temperatures are nearly unchecked, and the cold values can be much lower still, as Si₃N₄'s was at 100 K.", "at_300_k_w_per_m_k": 0.637, "along_x_y_and_z_at_300_k_w_per_m_k": [0.651, 0.641, 0.62], "by_temperature_w_per_m_k": {"100 K": 0.398, "150 K": 0.5, "200 K": 0.564, "250 K": 0.607, "300 K": 0.637, "400 K": 0.674, "500 K": 0.696, "600 K": 0.708}}, "dielectric_response": {"method": "Perturbation theory in r²SCAN+rVV10 by our DFT code, on a shifted 2×2×2 mesh, with the ions' part from the harmonic modes at Γ. One soft mode can dominate that part in a cell.", "known_error": "These weren't themselves checked against measurements. In 356 oxide cells both constants were a median 2% above those of a method in VASP, whose static constant erred by about 25% against measured oxides. That one was 1.6 to 1.8 times too high for five of nine films with much La or Zr, and only 0.4 to 0.6 of the four highest measured constants, those of Nb₂O₅, SrTa₂O₆, LaLuO₃ and a bismuth borate.", "electronic_dielectric_constant": 3.75, "static_dielectric_constant": 11.7, "mean_born_charges_e": {"Ge": 3.42, "O": -1.93, "W": 4.85, "Zn": 2.25}}, "run_times": ["r²SCAN+rVV10 relaxation, perturbation theory with a field and Allen–Feldman sums in our DFT code (97 atoms): 532 s on 16 vCPUs (AMD EPYC)."]}